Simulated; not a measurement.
{"property": "local vibrational modes of a defect", "host": "bulk 2H-WSe₂", "formula": "WSe2", "defect": "Cl on a site of Se", "symbol": "Cl_Se", "charge": "+1", "space_group_of_the_host": "P6_3/mmc", "series": ["Local modes of an atom on a site of Se in bulk 2H-WSe₂", "Local modes of Cl_Se in bulk 2H-WSe₂, by charge", "Local modes of Cl_Se(+1) across hosts"], "method": "Every value is calculated by DFT, and not measured, in the plane-wave PAW program VASP 6.6.1, and is in the meta-GGA r²SCAN unless it's under another method's name. The cell has 72 sites, on the measured lattice (Schutte et al., Journal of Solid State Chemistry, 1987, doi:10.1016/0022-4596(87)90057-0), with one mean-value k-point, a cutoff of 500 eV and the PAW files Cl_GW, Se_GW and W_sv_GW. Its charge has a uniform background, and its forces no correction for that. Each run began with a rough one in PBEsol, from neutral atoms, whose mismatch in charge can set off a BRMIX warning there. The form and spin that it starts from were the lowest at this charge in HSE06, in a search of many sites, shapes and spins in our DFT code, on an earlier build, in which this charge is stable for some Fermi levels. That leaves out states whose carrier spreads into the host's bands. Such a search misses a lower form in about 4% of cases. r²SCAN relaxed that start, and moved the light atom (Cl#1) by ±0.02 Å along three axes. The other force constants began as the perfect supercell's in r²SCAN, with guessed springs for new bonds. Those that a local mode needs were then calculated, by further moves along it, until at least 95% of it lay along calculated moves. That analysis is by our own code. To compare methods, the screened hybrid HSE06 and the GGAs PBEsol and RPBE were each set to relax the defect in that cell, and to move it there along the highest of those modes, up to three (only the highest of a degenerate set), allowing for a small change in their shape. All keep that one lattice. Each method's own would change its values. There is no dispersion term, spin–orbit coupling, temperature or zero-point expansion of the lattice.", "lab_check": "For modes of heavier atoms, r²SCAN passed a check against 45 measured lines in semiconductors, with none in an oxide. It found no mode for one. Its harmonic values of the rest were 2.0% off on average and 9% at worst, and its changes between defects in one host were 8% off, with the right sign in 269 of the 270 that were over 3%. HSE06 was about 2% off, and PBEsol and RPBE 3 to 4% too low. Over both H and heavier atoms, 45 isotope shifts were 4.6% off. Most of the measured lines were read in abstracts, reviews and tables, and no mode in a gap of the host's bands was among them.", "known_error": "In 95 defects in oxides, nitrides and other crystals with wide gaps, a cell of about twice this size changed local modes by 0.5% on average and 2.6% at most, but for one that relaxed otherwise. A 2×2×2 k-mesh changed those of about 120 defects by 0.2% on average and 3% at most. Harder PAW files at 950 eV changed 115 defects' modes by 0.5% on average and 7% at most. Moving every atom changed three defects' by at most 0.2%. A mode near a band's edge can count as local in one cell and not in another, and one can be missed if it's weakly localised, above all in a gap, or if it lies mostly on a displaced neighbour. Under 1,000 cm⁻¹ HSE06's values, which come from its forces, are now and then rough. ", "definitions": "A local mode here lies outside the perfect crystal's phonon bands (over 1% above their top, or in a gap and 2.5% clear of them), and has at least 30% of its kinetic energy on the light atoms and their neighbours. The defect's other atoms may have modes of their own, which are given apart, and only where they were calculated and lie over 2% above the bands. The point group is that of the atoms within about 3 Å of the defect, to 0.05 Å. Modes that it makes degenerate are given as one, at their mean, since the cell's shape and its k-points can split them, and can lower the point group too. Wavenumbers are harmonic unless they're called anharmonic, and are for each element's commonest isotope. Whether a mode shows in infrared absorption or Raman scattering isn't calculated. A light atom's force constants and own wavenumbers are with every other atom held, along its three principal axes, and aren't lines of a spectrum. Its quartiles are those of the wavenumbers among which its kinetic energy along that axis is shared once all atoms move. Inside the host's bands these are rough, since they rest mostly on the perfect crystal's force constants, and are no sharp lines. A small v is a vacancy.", "structure_in_r²SCAN": {"shape": "One Cl lies on a 3-fold site of Se, with 3 W at 2.47 Å.", "point_group": "C3v", "atoms_Å": {"Cl#1": "0.000 0.000 0.000", "W#2": "1.648 -0.952 -1.568", "W#3": "0.000 1.903 -1.569", "W#4": "-1.648 -0.952 -1.571"}, "largest_force_left_eV/Å": 0.009}, "electrons_in_r²SCAN": {"net_spin_μB": 0, "least_gap_within_one_spin_at_the_k_point_eV": 1.54, "energies_of_other_net_spins_above_it_unrelaxed_eV": {"2 μB": 1.56}}, "top_of_the_host's_phonon_bands_in_r²SCAN": "313 cm⁻¹, from the force constants of a perfect cell of 120 sites. Those lack the long-range field of the longest longitudinal optical waves, which may lie higher, or in a gap. Without that field a gap among the optical bands can also close, and a mode in it then isn't listed.", "local_modes": [{"r²SCAN_wavenumber_cm⁻¹": 317, "degeneracy": 1, "lies": "1% above the host's phonon bands, but so near them that the longest longitudinal optical waves, which the cell lacks, may reach it", "shares_of_its_kinetic_energy": {"Cl#1": 0.2, "W#2": 0.04, "W#3": 0.04, "W#4": 0.04}, "moves_for_a_longest_of_1": {"Cl#1": "-0.03 -0.01 1.00", "W#2": "0.05 -0.03 -0.19", "W#3": "0.00 0.05 -0.19", "W#4": "-0.04 -0.02 -0.19"}, "changes_of_bonds_with_those_moves": {"Cl#1–W#3": 0.8, "Cl#1–W#2": 0.81, "Cl#1–W#4": 0.77}, "isotopes_in_r²SCAN": [{"change": "³⁷Cl in place of ³⁵Cl at Cl#1", "no_value": "It then mixes with other modes, or no longer counts as local."}], "by_method_cm⁻¹": {"r²SCAN": 317, "HSE06": 327, "PBEsol": 313, "RPBE": 308}, "methods'_range_as_%_of_their_mean": 6.1}], "light_atoms_in_r²SCAN": [{"atom": "Cl#1", "neighbours_Å": {"W#3": 2.466, "W#2": 2.466, "W#4": 2.467}, "principal_axes": [{"axis": "-0.03 -0.01 1.00", "force_constant_eV/Å²": 10.3, "own_wavenumber_cm⁻¹": 283, "quartiles_cm⁻¹": [300, 300, 300]}, {"axis": "-0.69 0.73 -0.01", "force_constant_eV/Å²": 9.63, "own_wavenumber_cm⁻¹": 274, "quartiles_cm⁻¹": [290, 290, 290]}, {"axis": "0.73 0.69 0.03", "force_constant_eV/Å²": 9.39, "own_wavenumber_cm⁻¹": 270, "quartiles_cm⁻¹": [270, 290, 290]}]}], "bonds_by_method_Å": {"mean from Cl#1 to W#3, W#2 and W#4": {"r²SCAN": 2.466, "HSE06": 2.451, "PBEsol": 2.447, "RPBE": 2.475}}, "host_crystal": {"primitive_cell_Å": ["3.2820 0.0000 0.0000", "-1.6410 2.8423 0.0000", "0.0000 0.0000 12.9600"], "supercell_matrices": {"72 sites": [[-2, 2, 0], [-4, -2, 0], [1, 0, 1]]}}, "run_times": ["r²SCAN relaxation, force constants and local modes, in VASP, in the small cell (72 atoms): 1,791 s on 16 vCPUs (AMD EPYC).", "HSE06 relaxation and displacements, in VASP, in the small cell (72 atoms): 4,226 s on 32 vCPUs (AMD EPYC).", "PBEsol relaxation and displacements, in VASP, in the small cell (72 atoms): 407 s on 16 vCPUs (AMD EPYC).", "RPBE relaxation and displacements, in VASP, in the small cell (72 atoms): 439 s on 16 vCPUs (AMD EPYC).", "r²SCAN single point at another spin, in VASP, in the small cell (72 atoms): 185 s on 32 vCPUs (AMD EPYC)."]}